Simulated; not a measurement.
{"material": "amorphous Al₀.₈Sc₀.₂O₁.₅ on GaN", "family": "amorphous insulators on GaN and silicon carbide", "design": {"channel": "GaN", "host": "Al", "guest": "Sc", "share": 0.2, "nitrogen": 0}, "what": "band alignment of amorphous Al₀.₈Sc₀.₂O₁.₅ on GaN(0001)", "method": "The line-up is the mean of 10 stacks in r²SCAN, and the insulator's edges are the median of 6 vibrating cells in dielectric-dependent PBE0. All were quenched with the learned potential PET-MAD. The channel's edges are HSE06's, with spin–orbit coupling. The code is our DFT code, but for the channel's lattice and spin–orbit shift and the permittivity, which are VASP's. The interfaces are abrupt, with no interlayer. A stack has a gap if r²SCAN gives it over 0.3 eV at its one k-point. The others are averaged in, and the barriers are unsound if they are the majority. VASP is version 6.6.1, in our patched build r9 for the channel, and our patched build r10 for the permittivity. Stacks and cells of the glass are tested by their structures, with limits of our own, and those that fail are left out of the means. A stack fails if no chain of bonds leads through its insulator, if it holds a molecule of N₂, or if it partly crystallised. A cell of the glass fails for either of the last two reasons, and also counts as partly crystallised if neighbouring cations' bond-order vectors q₆ overlap by over 0.5 on average. One with a bond between two anions is also run in r²SCAN on 2×2×2 k-points, and fails unless it has a gap of at least 0.5 eV there. Any that fail several tests are counted under only one. The method's own check against measurements was made without these tests. PET-MAD gives forces in two ways, as the gradient of its energy and by a quicker direct prediction, which needn't agree with it. The glass alone was quenched with the gradient. The stacks, and the glasses in the method's own check against measurements, were quenched with the direct forces. On average, the middles of the stacks' films are 91% as dense as the glass. The optical permittivity is from r²SCAN in VASP.", "check_against_measurements": {"summary": "Barriers for holes were compared with 18 photoemission values from three groups, mostly of simple oxides on GaN. A change of insulator within one group's values was 0.63 eV off, against 1.03 eV for predicting no change, but among the metal oxides alone it was hardly better than predicting no change. Barriers for electrons failed the same check (1.6 eV off, no better than no change), and oxynitrides, the interface's own dipole and the other properties are unchecked.", "properties": {"barrier for holes": {"bar": "missed, with an error in a change of 0.63 eV, where 0.5 was allowed and predicting no change gives 1.03", "least_change_taken_as_resolved": "0.65 eV"}}, "failed": {"barrier for electrons": "an error in a change of 1.63 eV, against a bar of 0.50 and 1.60 for predicting no change"}}, "known_limit": "Against 12 measured cases on GaN and SiC, ten of this method's conduction edges were within about 0.8 eV, as often high as low. MgO's was about 3 eV too low, and that of an oxide of Al and Ti 1.5 eV too high. So a change in the barrier for electrons between insulators was no better than predicting none.", "caveats": ["By our own rule, a cell is partly crystallised if its cations' strongest Bragg peak is over half a perfect crystal's. Glassy ones have 0.15 to 0.4 of it, and some lie between.", "The hybrid's gaps of these glasses can miss those of real films by about 2 eV either way. Silica's is 9.9 eV against a measured 8.9 (Afanas'ev and Stesmans, 2000), and MgO's barriers on GaN are 2.3 eV for holes and 0.1 for electrons, against a measured 1.2 and 2.8 (Supardan and colleagues, 2019)."], "against_photoemission": "This very pair wasn't compared. In the check's Al₂O₃ on GaN, the insulator's conduction edge over the channel's valence edge is 0.13 eV above the median of 3 series of measurements (whose values span 0.8 eV), and the barrier for holes is within 0.1 eV of the median of 2 series of measurements (whose values span 0.8 eV). This design may miss by another amount.", "percent_of_stacks_with_a_gap": 100.0, "channel_gap_ev": 3.154, "values": {"electron_barrier_ev": 2.694, "hole_barrier_ev": 1.046, "insulator_gap_ev": 6.894, "density_g_cm3": 3.161, "optical_permittivity": 3.013}, "standard_errors_of_sampling": {"electron_barrier_ev": 0.162, "hole_barrier_ev": 0.173, "insulator_gap_ev": 0.081, "density_g_cm3": 0.025, "optical_permittivity": 0.022}, "tests_of_the_structures": {"stacks": {"calculated": 10, "passed": 10}, "cells_of_the_glass": {"calculated": 6, "passed": 6}}, "definitions": "The barrier for holes is the channel's valence edge less the insulator's, and that for electrons is the insulator's conduction edge less the channel's. By our own rule, the glass's valence edge passes over one filled level for every 20 anions, which in oxides usually puts it 0.2 to 0.7 eV under the highest, and with nitrogen can put it further. Its conduction edge passes over up to as many empty levels that are spread over fewer than ten atoms.", "run_times": ["r²SCAN and HSE06 on the channel's crystal in our DFT code (4 atoms): 11 s on 16 vCPUs (Intel Xeon).", "melt and quench of the insulator on the channel with PET-MAD, 10 runs (302 atoms): 1,037 to 1,952 s each on 16 vCPUs (AMD EPYC, Intel Xeon).", "r²SCAN relaxation of the stack in our DFT code, 10 runs (392 atoms): 285 to 1,495 s each on 16 vCPUs (AMD EPYC, Intel Xeon).", "melt, quench and vibrations of the glass with PET-MAD, on its energy's gradient, 6 runs (125 atoms): 2,497 to 2,616 s each on 4 vCPUs (Intel Xeon).", "r²SCAN relaxation of the glass in our DFT code, 6 runs (125 atoms): 159 to 371 s each on 16 vCPUs (Intel Xeon).", "levels of the glass in our DFT code, once with HSE06 and twice with dielectric-dependent PBE0, 6 runs (125 atoms): 276 to 1,041 s each on 16 vCPUs (Intel Xeon)."]}